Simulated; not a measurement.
{"formula": "NaTl", "space_group": "P6_3/mmc", "property": "plasma frequency and Fermi velocity", "method": {"name": "r²SCAN", "program": "The DFT code and BoltzTraP2 26.3.1", "known_error": "In our tests on 28 metals, its plasma frequencies missed the measured ones by 13% in the median and were mostly too high, most of all in the magnets Fe and FeSn, at 1.7 and 2.6 times the measured."}, "notes": ["BoltzTraP2 interpolated the bands from 185 irreducible k-points. The sums over the Fermi surface are at 300 K, without spin–orbit coupling. The plasma frequency is Drude's, unscreened. All electrons are taken to have one mean free path λ, which isn't calculated. Correlations that make electrons heavier are left out.", "The remaining notes are on the crystal's structure and ground state.", "A real form can lie above another if it is made at high pressure or temperature. DFT can also misrank two forms, as r²SCAN puts rutile above anatase, and hcp Co above bcc."], "structure": {"cell": {"a": 5.161, "c": 10.276}, "sites": [["Na", "4f", "1/3", "2/3", 0.5797], ["Tl", "2b", 0, 0, 0.25], ["Tl", "2c", "1/3", "2/3", 0.25]], "relaxed_in": "r²SCAN", "starting_structure": "a calculated one from the Materials Project"}, "values": {"plasma_frequency_eV": 2.15, "rms_fermi_velocity_1e5_m_per_s": 5.22, "resistivity_times_mean_free_path_1e-16_ohm_m2": 59.5, "lowest_plasma_frequency_eV": 0.88, "highest_plasma_frequency_eV": 2.56, "resistivity_times_mean_free_path_along_best_axis_1e-16_ohm_m2": 42.2, "resistivity_times_mean_free_path_along_worst_axis_1e-16_ohm_m2": 330}, "ground_state": {"method": "r²SCAN", "program": "dft", "energy_above_hull_meV_per_atom": 47, "magnetic_order": "none"}, "notes_on_the_results": {"notes": ["The plasma frequency is 2.56 eV in the ab plane and 0.88 along c, with a root mean square of 2.15. On their own k-mesh, these sums have 0.19 states per eV and atom at the Fermi level.", "The resistivity times λ is 42.2 × 10⁻¹⁶ Ω m² in the ab plane and 330 along c, with a harmonic mean of 59.5.", "The remaining notes are on the crystal's structure and ground state.", "The crystal lies 47 meV per atom above another structure of this formula, a measured one (COD 1522845) in space group Fd-3m."]}, "run_times": {"this_property": ["r²SCAN single point with band energies, 2 runs (8 atoms, 256 k-points): 6 s (bands at 36 k-points) and 10 s (bands at 84 k-points) on 4 vCPUs (AMD EPYC).", "r²SCAN single point with band energies, 3 runs (8 atoms, 256 k-points): from 6 s (bands at 185 k-points) to 13 s (bands at 320 k-points) on 16 vCPUs (AMD EPYC), summing to 28 s.", "BoltzTraP2, band interpolation and Boltzmann transport, 3 runs (8 atoms): from 6 s (4 bands, 36 irreducible k-points) to 7 s (5 bands, 185 irreducible k-points) on 4 vCPUs (AMD EPYC), summing to 20 s.", "Together these used 9.9 vCPU-minutes."]}}